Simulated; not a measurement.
{"formula": "Cs2Np3O8(SeO3)2", "space_group": "P-1", "property": "effective masses", "method": {"name": "r²SCAN without spin–orbit coupling or phonons, as the bare bands' conductivity masses, averaged over each edge's carriers at 300 K", "program": "The DFT code and BoltzTraP2 26.3.1"}, "notes": ["A carrier's mass is the harmonic mean over directions.", "The distance to the next band is the least at one k-point, among the states within 0.1 eV of the edge.", "The moments are held in their order, which a real crystal may have lost at 300 K. Another order, even of nearly the same energy, can halve or double a heavy mass.", "Values are capped at 50 mₑ. A heavier mass is only rough, and the interpolation's noise can make it far too light.", "In reality an actinide's 5f bands are much changed by spin–orbit coupling and by correlation, which are left out, so the figures for any edge that is made of them are only a rough guide.", "The remaining notes are on the crystal's structure and ground state.", "A partly filled 5f shell has several states in r²SCAN, and a calculation can end in one that is up to 0.1 eV per atom above the lowest, with another gap and another ranking of the magnetic orders.", "The ground state's moments on neptunium are the spins alone, without the orbital moments that spin–orbit coupling brings. The real moments on neptunium, and their order, may be quite different, or they may vanish.", "r²SCAN puts the filled 5f levels of neptunium too high and the empty ones too low, so the real gap may be much wider than r²SCAN's, as it was by 1.5 to 2 eV in our tests of three dioxides.", "With spin–orbit coupling a gap in r²SCAN is usually too narrow, so it needn't be nearer the real one than the gap without.", "r²SCAN can choose the wrong magnetic order, or give one to a crystal that really has none."], "caution": "Some of these results are doubtful; see the notes after them.", "values": {"electron_mass_mₑ": 11, "electron_masses_by_direction_mₑ": {"at 7° from [011]": 5.8, "at 8° from the normal to the bc plane": 11, "at 7° from [01−1]": "over 50"}, "electron_density_of_states_mass_mₑ": 11, "effective_density_of_conduction_states_at_300_K_per_cm3": 8.6e+20, "distance_to_the_next_conduction_band_of_its_spin_eV": 0.0, "hole_mass_mₑ": "over 50", "hole_masses_by_direction_mₑ": {"along [1−1−1]": "over 50", "at 17° from [111]": "over 50", "at 7° from [01−1]": "over 50"}, "hole_density_of_states_mass_mₑ": 24, "effective_density_of_valence_states_at_300_K_per_cm3": 3e+21, "distance_to_the_next_valence_band_of_its_spin_eV": 0.03}, "structure": {"cell": {"a": 6.911, "b": 7.737, "c": 8.661, "alpha": 112.21, "beta": 99.21, "gamma": 100.57}, "sites": [["Cs", "2i", 0.2917, 0.6527, 0.1926], ["Np", "1a", 0, 0, 0], ["Np", "2i", 0.406, 0.81, 0.7745], ["Se", "2i", 0.1451, 0.3205, 0.4435], ["O", "2i", 0.0282, 0.7401, 0.7478], ["O", "2i", 0.052, 0.1765, 0.9153], ["O", "2i", 0.2326, 0.5611, 0.4996], ["O", "2i", 0.3161, 0.9814, 0.0246], ["O", "2i", 0.3249, 0.2262, 0.3582], ["O", "2i", 0.3716, 0.982, 0.6902], ["O", "2i", 0.4285, 0.6258, 0.8482]], "relaxed_in": "r²SCAN", "starting_structure": "a guess, made by putting other elements into another crystal's structure, and relaxing or resizing it with learned potentials"}, "ground_state": {"method": "r²SCAN", "program": "dft", "energy_above_hull_meV_per_atom": 0, "magnetic_order": "antiferromagnetic"}, "notes_on_the_results": {"notes": ["Electrons: 5.84 mₑ at 7° from [011], 10.8 at 8° from the normal to the bc plane and over 3500 at 7° from [01−1], with a harmonic mean of 11.4. Their density-of-states mass, with all bands and valleys, is 10.5 mₑ. At the edge's own wavevector, the next band of its spin lies 0.10 eV higher. Among the states within 0.1 eV of the edge, that vertical distance falls to zero.", "Holes: 130 mₑ along [1−1−1], 3400 at 17° from [111] and 16000 at 7° from [01−1], with a harmonic mean of 380. Their density-of-states mass, with all bands and valleys, is 24.3 mₑ. At the edge's own wavevector, the next band of its spin lies 0.03 eV lower. Among the states within 0.1 eV of the edge, that vertical distance is no smaller.", "The gap of these bands, 1.12 eV, is well under HSE06's, 3.41, so their edges may be other states than the real ones, or have other shapes.", "The magnetic cell is twice as large as the crystal's primitive cell. That folds the bands, so the next band can be the same one, brought from another wavevector.", "The remaining notes are on the crystal's structure and ground state.", "The ground state's band edges weren't searched for again with spin–orbit coupling, so its gap with that may be too wide."], "on_the_method": {"known_error": "We have no test on magnets or on bands as narrow as its electrons' and holes', whose masses depend strongly on the functional, and whose real carriers often hop as small polarons."}}, "run_times": {"this_property": ["r²SCAN single point with band energies, 9 runs (42 atoms, 48 k-points, spin-polarised): from 3.9 min (bands at 1 k-point) to 11 min (bands at 160 k-points) on 16 vCPUs (Intel Xeon), summing to 80 min.", "BoltzTraP2, band interpolation and Boltzmann transport (42 atoms, 22 bands, 394 irreducible k-points): 7 s on 4 vCPUs (Intel Xeon).", "Together these used 21 vCPU-hours."]}}